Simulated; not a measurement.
{"formula": "EuVSiO5", "space_group": "P-1", "property": "magnetic ground state among collinear orders", "method": {"name": "r²SCAN+U (U = 1 eV on V)", "program": "dft", "known_error": "On oxides and halides with a U in our tests, it told rightly whether a magnet has a net moment or is an antiferromagnet in 158 of 184, missed measured ordered moments by 0.3 μB on average, and gave an order to 10 of 11 that really have none. Its competing phases and elements may have used any of our builds. Put on one zero, their energies agreed within 0.13 meV per atom in nine of ten, but about one magnetic run in fifty ended in another state."}, "notes": ["The moments are spins alone, and a site's is that within a sphere whose radius is about 0.4 of its atom's shortest bond.", "A label such as V1 counts that element's sites, in the structure's order.", "r²SCAN can make the volume of a compound of divalent Eu 5% too small. It also binds trivalent Eu too weakly, by about 0.6 eV for each Eu atom beyond its usual error, in our test against measurement.", "With a U, an order of the d orbitals can distort a crystal far more than it really does."], "caution": "Some of these results are doubtful; see the notes after them.", "values": {"magnetic_order": "antiferromagnetic", "kind_of_order_is_decided_in_this_method": false, "net_moment_μB_per_formula_unit": 0.0, "site_moments_μB": {"Eu": [6.32, -6.32], "V1": [1.01, -1.01], "V2": [1.32, -1.32], "O1": [0.11, -0.11]}, "list_of_orders": [{"order": "the ground state's order (spins opposed in none of the V1–V2 pairs at 3.48 Å, all of the V1–V1 pairs at 5.47 Å, all at 5.57 Å and none of the Eu–V1 pairs at 3.37 Å)", "energy_meV_per_magnetic_atom": -10.6}, {"order": "spins opposed in none of the V1–V2 pairs at 3.48 Å, none of the V1–V1 pairs at 5.47 Å, all at 5.57 Å and none of the Eu–V1 pairs at 3.37 Å", "energy_meV_per_magnetic_atom": -1.5}, {"order": "spins opposed in none of the V1–V2 pairs at 3.48 Å, all of the V1–V1 pairs at 5.47 Å, none at 5.57 Å and none of the Eu–V1 pairs at 3.37 Å", "energy_meV_per_magnetic_atom": -1.1}, {"order": "parallel spins", "energy_meV_per_magnetic_atom": 0}, {"order": "Eu opposed to V (spins opposed in none of the V1–V2 pairs at 3.48 Å, none of the V1–V1 pairs at 5.47 Å, none at 5.57 Å and all of the Eu–V1 pairs at 3.37 Å)", "energy_meV_per_magnetic_atom": 10.8}, {"order": "spins opposed in all of the V1–V2 pairs at 3.48 Å, all of the V1–V1 pairs at 5.47 Å, all at 5.57 Å and none of the Eu–V1 pairs at 3.37 Å", "energy_meV_per_magnetic_atom": 32}]}, "structure": {"cell": {"a": 5.475, "b": 5.575, "c": 6.955, "alpha": 104.72, "beta": 101.86, "gamma": 106.74}, "sites": [["Eu", "2i", 0.3424, 0.6794, 0.2296], ["V", "1a", 0, 0, 0], ["V", "1b", 0, 0, 0.5], ["Si", "2i", 0.3125, 0.6762, 0.7424], ["O", "2i", 0.0644, 0.933, 0.2409], ["O", "2i", 0.0931, 0.6775, 0.872], ["O", "2i", 0.2556, 0.377, 0.5921], ["O", "2i", 0.3145, 0.8742, 0.6054], ["O", "2i", 0.4003, 0.2455, 0.0805]], "relaxed_in": "r²SCAN+U (U = 1 eV on V)", "starting_structure": "a guess, made by putting other elements into another crystal's structure, and relaxing or resizing it with learned potentials"}, "ground_state": {"method": "r²SCAN+U", "program": "dft", "energy_above_hull_meV_per_atom": 0}, "notes_on_the_results": {"notes": ["By their coarse meshes of k-points, the list's energies can be several meV off.", "The crystal's relaxation began in space group C2/c with 16 atoms in the primitive cell, and didn't keep that symmetry.", "Its Eu has a moment of about 6 μB, which marks it as trivalent, or nearly so. The real trivalent ion has no moment in its ground state, since its orbital moment, which is left out here, cancels its spin. r²SCAN+U also puts its one empty majority-spin 4f level at or just above the Fermi level, which closes any real gap or makes it far too narrow.", "The magnetic order is undecided, since the lowest states are too close to rank with confidence. One of them has a net moment of 8.0 μB per formula unit, and the values are for another. V spins are parallel out to 3.48 Å, and opposed in all of the V1–V1 pairs at 5.47 Å and in all of the V2–V2 pairs at 5.47 Å. Eu spins are opposed in all of the Eu–Eu pairs at 3.97 Å and in all at 4.10 Å. The spins form alternating (110) layers, 3.0 Å apart. The pairs of V spins that O bridges at over 140° are V–O–V at 3.48 Å (143°), all parallel.", "This is the lowest state found from 18 collinear starts. The list's distances and energies, per Eu or V atom, are from rougher runs with fewer k-points, on the structure relaxed from parallel spins. With the two compared states relaxed and with the full k-points, this state lies 3.3 meV per Eu or V atom below parallel spins. The list leaves out further states, from +9.4 up.", "The electrons with a U may settle in several states, and this is the lowest that a search found in this cell. The orbitals with a U have less symmetry than the starting structure, and the atoms were free to follow.", "r²SCAN puts europium's filled 4f states too high, which often closes a gap. In that functional the crystal's electrons nearly fill whole bands, so the real one may well be a semiconductor."]}}